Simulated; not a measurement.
{"formula": "Gd3S4", "space_group": "I-43d", "property": "Bader charges", "method": {"name": "r²SCAN, with Bader's analysis of the density", "program": "our DFT code", "known_error": "In our tests on over 100 crystals, our DFT code's and VASP's mean charges of an element differed by 0.01 e in the median, and by about 0.3 e at most, in perchlorates, where our DFT code's match a calculation with all the electrons."}, "notes": ["A Bader charge is not an oxidation state: in a salt it's usually smaller, and in an alloy it also counts how the atoms share the space.", "Our own script averages the atoms' charges, and gives any maximum of the density on a bond between two like atoms of a non-metal or metalloid to those atoms.", "Electrons between the atoms, as in an electride, count as an atom's unless the density has a maximum there.", "The remaining notes are on the crystal's structure and ground state.", "A real form can lie above another if it is made at high pressure or temperature. DFT can also misrank two forms, as r²SCAN puts rutile above anatase, and hcp Co above bcc.", "r²SCAN can choose the wrong magnetic order in a metal."], "caution": "The crystal's structure or ground state is in some doubt; see the notes after the results.", "values": {"mean_charges_e": {"Gd": 1.81, "S": -1.36}, "mean_basin_volumes_Å3": {"Gd": 16.5, "S": 24.7}}, "structure": {"cell": {"a": 8.402}, "sites": [["Gd", "12a", 0.375, 0, 0.25], ["S", "16c", 0.0717, 0.0717, 0.0717]], "relaxed_in": "r²SCAN", "starting_structure": "a calculated one from the Materials Project"}, "ground_state": {"method": "r²SCAN", "program": "our DFT code", "energy_above_hull_meV_per_atom": 55, "magnetic_order": "antiferromagnetic", "kind_of_order_is_decided_in_this_method": false}, "notes_on_the_results": {"notes": ["The remaining notes are on the crystal's structure and ground state.", "Another structure of this formula, one built by analogy with a form of Lu₃S₄, in space group I4/mmm, lies 13 meV per atom below the crystal.", "The magnetic order is undecided, since the lowest states are too close to rank with confidence."]}, "run_times": {"this_property": ["Our DFT code, r²SCAN single point with Bader charges (28 atoms, 256 k-points, spin-polarised): 21 min on 16 vCPUs (AMD EPYC)."]}}